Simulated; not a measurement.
{"formula": "Y2MgIr2", "space_group": "C2/c", "property": "plasma frequency and Fermi velocity", "method": {"name": "r²SCAN", "program": "The DFT code and BoltzTraP2 26.3.1", "known_error": "In our tests on 28 metals, its plasma frequencies missed the measured ones by 13% in the median and were mostly too high, most of all in the magnets Fe and FeSn, at 1.7 and 2.6 times the measured."}, "notes": ["BoltzTraP2 interpolated the bands from 746 irreducible k-points. The sums over the Fermi surface are at 300 K, without spin–orbit coupling. The plasma frequency is Drude's, unscreened. All electrons are taken to have one mean free path λ, which isn't calculated. Correlations that make electrons heavier are left out."], "caution": "The crystal's structure or ground state is in some doubt; see the notes after the results.", "structure": {"cell": {"a": 10.204, "b": 5.44, "c": 8.04, "beta": 107.92}, "sites": [["Y", "8f", 0.1456, 0.1538, 0.1469], ["Mg", "4e", 0, 0.6328, 0.25], ["Ir", "8f", 0.1401, 0.3444, 0.5156]], "relaxed_in": "r²SCAN", "starting_structure": "a calculated one from the Alexandria database"}, "values": {"plasma_frequency_eV": 2.19, "rms_fermi_velocity_1e5_m_per_s": 3.32, "resistivity_times_mean_free_path_1e-16_ohm_m2": 37.6, "lowest_plasma_frequency_eV": 2.06, "highest_plasma_frequency_eV": 2.26, "resistivity_times_mean_free_path_along_best_axis_1e-16_ohm_m2": 33.8, "resistivity_times_mean_free_path_along_worst_axis_1e-16_ohm_m2": 41.7}, "ground_state": {"method": "r²SCAN", "program": "dft", "energy_above_hull_meV_per_atom": 28, "magnetic_order": "none"}, "notes_on_the_results": {"notes": ["The plasma frequency is 2.26 eV along b, 2.25 at 12° from the normal to the ab plane and 2.06 at 12° from a, with a root mean square of 2.19. On their own k-mesh, these sums have 0.36 states per eV and atom at the Fermi level.", "The resistivity times λ is 33.8 × 10⁻¹⁶ Ω m² at 20° from [101], 38.3 along b and 41.7 at 6° from [10−1], with a harmonic mean of 37.6.", "The remaining notes are on the crystal's structure and ground state.", "The crystal lies 28 meV per atom above another structure of this formula, one from Alexandria in space group Immm."]}, "run_times": {"this_property": ["r²SCAN single point with band energies, 5 runs (10 atoms, 240 k-points): from 12 s (bands at 115 k-points) to 22 s (bands at 746 k-points) on 16 vCPUs, summing to 86 s.", "BoltzTraP2, band interpolation and Boltzmann transport, 3 runs (10 atoms, 6 bands): from 2 s (115 irreducible k-points) to 4 s (746 irreducible k-points) on 4 vCPUs (Intel Xeon), summing to 8 s.", "Together these used 23 vCPU-minutes."]}}